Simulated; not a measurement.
{"formula": "CaTiF6", "space_group": "R-3", "property": "refractive index and optical absorption", "method": {"name": "r²SCAN by independent particles, moved to HSE06's gap, without excitons, local fields, phonons or spin–orbit coupling", "program": "dft", "known_error": "In our tests on 54 crystals with direct gaps over 1.2 eV, it missed the refractive index measured below the gap by 3% on average, while Abbe numbers were about a quarter too high, and absorption near the edge was often only half the measured."}, "notes": ["The onsets share the error of HSE06's gap. We have no test on such crystals, and in our tests on other compounds of early transition metals HSE06 was usually wider than the measured gap, mostly an edge of absorption, by 0.4 to 1.0 eV.", "The remaining notes are on the crystal's structure and ground state.", "The gap of a halide in r²SCAN is typically 25 to 35% too narrow, by our tests."], "values": {"refractive_index_at_long_wavelengths": 1.46, "electronic_permittivity": 2.12, "refractive_index_at_589_nm": 1.47, "birefringence_at_long_wavelengths": 0.001, "birefringence_at_589_nm": 0.001, "abbe_number": 52, "onset_of_direct_absorption_at_1_per_μm_eV": 7.25, "onset_above_band_gap_eV": 0.09, "onset_of_direct_absorption_at_10_per_μm_eV": 7.59, "direct_absorption_at_589_nm_per_μm": 0, "efficiency_of_an_ideal_solar_cell_0.5_μm_thick_by_direct_absorption_percent": 0.0}, "structure": {"cell": {"a": 5.659, "c": 14.306}, "sites": [["Ca", "3a", 0, 0, 0], ["Ti", "3b", 0, 0, 0.5], ["F", "18f", 0.0326, 0.4457, 0.2422]], "relaxed_in": "r²SCAN", "starting_structure": "a calculated one from the Materials Project"}, "ground_state": {"method": "r²SCAN", "program": "dft", "energy_above_hull_meV_per_atom": 0, "magnetic_order": "none"}, "notes_on_the_results": {"notes": ["Every transition is moved up by 1.68 eV, which makes the least direct gap 7.17 eV, as in HSE06. That is also its band gap, to within 0.02 eV.", "The transition across r²SCAN's least direct gap, at Γ, is forbidden or nearly so: its Kane energy 2|p|²/m is under 0.01 eV. The first transition at that point whose mean Kane energy is 1 eV or more lies 0.43 eV higher.", "The polarisations' onsets lie close together: their spread, from where one reaches 1 per μm to where all do, is 0.01 eV.", "Up to 14 eV, the mean ε₂, smoothed by 0.1 eV, has 5 peaks, of which the lowest in energy and the most prominent are 6.1 at 7.8 eV, 0.77 at 8.8 eV, 2.6 at 10.4 eV and 4.8 at 11.4 eV."]}, "run_times": {"this_property": ["HSE06 single point with band energies (8 atoms, 50 k-points, bands at 2 k-points): 8 s on 16 vCPUs (Intel Xeon).", "r²SCAN single point with independent-particle optics (8 atoms, 5×5×5 k-mesh, 70 bands, k·p interpolation between the k-points): 25 s on 4 vCPUs (Intel Xeon).", "r²SCAN single point with independent-particle optics (8 atoms, 5×5×5 k-mesh, 1 k-point for the optics, 28 empty bands): 11 s on 4 vCPUs (Intel Xeon).", "Together these used 4.5 vCPU-minutes."]}}